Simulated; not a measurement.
{"property": "capture of carriers at a defect's level", "host": "wurtzite ZnO", "formula": "ZnO", "space_group": "P6_3mc", "defect": "Na on a site of Zn next to a vacancy of O", "symbol": "Na_Zn–v_O", "level": "(0/-1)", "series": ["Capture at the levels of Na_Zn–v_O in wurtzite ZnO", "Capture at the (0/-1) level of Na_Zn in wurtzite ZnO, alone and with a neighbouring defect", "Capture at the (0/-1) level of v_O in wurtzite ZnO, alone and with a neighbouring defect"], "method": "Every value is calculated by DFT, and not measured, in our plane-wave PAW DFT code. Each is under its method's name: the screened hybrid HSE06; DD-r²SCAN, which is r²SCAN with a share of 1/ε∞ = 0.229 of unscreened exact exchange; the middle-range hybrid HISS; or plain r²SCAN, whose gap is too narrow. The cell has 140 sites, on r²SCAN's lattice, with one mean-value k-point and smooth cutoffs centred on 510 eV (HSE06 and HISS) and 540 eV (DD-r²SCAN and r²SCAN). Each charge's start came from a search of many sites, shapes and spins in r²SCAN and HSE06, on an earlier build. HSE06 relaxed those starts. To find two states that a downhill path joins, one charge's structure is then given the other charge and relaxed. Each method relaxed both states at those spins, and followed each along the line through the minima, with closed shells kept unpolarised. Lower electronic states were searched for at both minima's structures, and not at the other points. The points take a looser SCF tolerance than the default, which moved a test's energy by under 0.2 meV. Where the carrier leaves its orbital on the defect, the difference of the two curves is extended as a straight line. Levels have Kumagai and Oba's correction (Phys. Rev. B 89, 195205), and count from that method's own band edges. The ions beyond the cell are added, as a second vibration that a point charge displaces, to the relaxation energies, Huang–Rhys factors, light, barriers and cross-sections. Cross-sections follow Alkauskas, Yan and Van de Walle (Phys. Rev. B 90, 075202), on each method's anharmonic curves. All take HSE06's electron–phonon coupling with the bands within 26 meV of the edge, uncorrected for the cell's charge, and a point charge's Sommerfeld factor at HSE06's harmonic mean mass. That analysis is by our own code. There is no spin–orbit coupling, dispersion term, vibrational entropy or narrowing of the gap by vibrations.", "lab_check": {"result": "This kind missed most of the marks that were set before it was compared with measurements. Only its levels passed. The figures are HSE06's, mostly for Si, Ge and GaN, and no gate oxide or silicon nitride was checked.", "levels": "Passed in HSE06 and DD-r²SCAN, and missed in the other two. 55 of 57 were found, and missed by 0.13 eV on average (10% of the gap), and by up to 0.67. DD-r²SCAN's missed by 0.13, HISS's by 0.18 and r²SCAN's by 0.28. Differences within a host missed by 0.14 eV, which is 90% of their mean size, though those over 0.2 eV had the right sign in 93% of pairs. The only three in oxides (Ga₂O₃ and ZnO) were all about 0.4 eV too shallow (34 to 71% of their depth). HSE06's gaps of GaN and AlN are 8% too narrow, and the other hybrids' 5 to 16% too wide. Oxides' gaps may be further off.", "relaxation_energies": "Missed. 20 were too large by 0.17 eV on average (53% of the measured mean), as an offset and not a factor, and the other hybrids' were larger still. In GaN about 0.07 eV of that comes from how the measured ones are defined. Changes within a host were good to 28%, and those over 0.1 eV had the right sign in 96% of pairs. Ten phonon energies were 37% too low, largely as they leave out the ions beyond the cell.", "light": "Missed. All 16 energies were too low, by 0.45 eV on average (17%; DD-r²SCAN's missed by 12% and HISS's by 11%) and by up to 1.3 in ZnO, though changes over 0.2 eV within a host all had the right sign. Ten widths in GaN were within 11% on average, but their order was unreliable.", "cross_sections": "Missed badly. 30 of 44 got a value. The 16 that release under three times their relaxation energy were off by a median factor of 10, and by up to 10⁵. The other 14 were off by a median factor of about 6,000, and by up to 10¹⁰ or more, nearly all too low, as were all 7 at attractive centres.", "barriers": "Missed. The cross-sections' own had a value for only 11, which missed by 0.02 eV on average, or as much as their size. Of the 16 classical barriers on the curves, 8 were under 0.1 eV, and the rest were 0.12 to 2.3 eV. So a high barrier or a small cross-section here doesn't show that the real capture is slow."}, "known_error": "A random sample, of 69 levels of 25 defects, was repeated in HSE06 in a cell about twice as large, at one k-point. In gaps over 2 eV the levels moved by 0.3% of the gap on average, the relaxation energies by 1.5% of their mean and the barriers by 5% of theirs. In narrower gaps those were 1.3%, 7% and 27%, the last mostly in a few cases. Cross-sections typically moved under twofold, but at worst by over 10⁵ (in Ge). By the later, fuller set of those repeats, about one in nine distances between the minima, and one in seven Huang–Rhys factors, moved by 10% or more. Searching 26 crossings in all coordinates changed their barriers by about 20% of their mean, and lowered 5 by over 0.1 eV. In a small cell, VASP's HSE06 repeated 172 sums of the two relaxation energies to 0.3% of their mean in the wider gaps, and to 0.5% in the narrower. In one more it ended in another electronic state, and was 55% higher. A barrier that rests on an extended curve is rough. Searching 61 defects again, with three times the random moves, found a lower state at 7 of their 183 stable charges (4%).", "definitions": "Q is the mass-weighted distance along the straight line from the higher charge's minimum (x = 0) to the lower's (x = 1). A charge's relaxation energy is its energy at the other's structure above its own minimum. Its phonon energy is from the cell's curvature along Q about that minimum, and its Huang–Rhys factor counts the phonons in its relaxation. A barrier on the curves is the least classical energy at which the two states meet, with the carrier at its band's edge. Tunnelling or a crossing off the line can make a real activation energy far lower, and a repulsive centre's field adds to it. Marcus's is (released − λ)²/4λ, for the mean relaxation energy λ, where the two are within twofold. A capture is inverted if it releases more than the final charge's relaxation energy. Light's energies are vertical ones, between the level and that band's edge. They're given where they lie in the gap and both charges keep the carrier on the defect, and don't show that it glows. A width is at half height, for a Gaussian. It takes one vibration along the line for all those in the cell, and so is narrower than they would give wherever soft and stiff ones both take part. A cross-section is for direct capture by many phonons alone, into one final structure, and is the coefficient over √(3kT/m), with the density-of-states mass. It leaves out capture through excited or hydrogen-like states, other vibrations, Auger capture and light, so a real one can be far larger. The carrier is taken to be in its band, though many oxides trap holes by themselves. A host's atom between the sites, with an empty site beside it, has sometimes just swung aside by about 1 Å, with its bonds whole. A small v is a vacancy.", "notes_with_values_in_HSE06_unless_they_name_another_method": ["Some of these results are doubtful; see the notes after them."], "band_gap_eV": {"HSE06": 2.54, "DD-r²SCAN": 3.35, "HISS": 3.46, "r²SCAN": 1.26}, "level_above_valence_band_eV": {"HSE06": 1.99, "DD-r²SCAN": 2.53, "HISS": 2.65, "r²SCAN": 1.0}, "distance_between_the_minima_u½Å": {"HSE06": 5.31, "DD-r²SCAN": 5.57, "HISS": 5.49, "r²SCAN": 5.47}, "longest_move_of_an_atom_Å": {"HSE06": 0.39, "DD-r²SCAN": 0.42, "HISS": 0.41, "r²SCAN": 0.4}, "part_of_each_relaxation_energy_from_ions_beyond_the_cell_eV": 0.21, "states": [{"charge": 0, "net_spin_μB": 1, "structure_in_HSE06": "One Na lies on a 4-fold site of Zn, with 3 O at 2.16 to 2.19 Å. A 4-fold site of O is empty, 1.90 Å from the Na.", "relaxation_energy_eV": {"HSE06": 1.09, "DD-r²SCAN": 1.19, "HISS": 1.29, "r²SCAN": 0.84}, "phonon_energy_meV": {"HSE06": 14, "DD-r²SCAN": 14, "HISS": 16, "r²SCAN": 12}, "Huang_Rhys_factor": {"HSE06": 64.0, "DD-r²SCAN": 71.0, "HISS": 73.0, "r²SCAN": 56.0}}, {"charge": -1, "net_spin_μB": 0, "structure_in_HSE06": "One Na lies on a 4-fold site of Zn, with 3 O at 2.16 to 2.19 Å. A 4-fold site of O is empty, 1.97 Å from the Na.", "relaxation_energy_eV": {"HSE06": 1.03, "DD-r²SCAN": 1.09, "HISS": 1.17, "r²SCAN": 0.93}, "phonon_energy_meV": {"HSE06": 21, "DD-r²SCAN": 20, "HISS": 21, "r²SCAN": 20}, "Huang_Rhys_factor": {"HSE06": 43.0, "DD-r²SCAN": 46.0, "HISS": 49.0, "r²SCAN": 39.0}}], "electron_capture": {"reaction": "Na_Zn–v_O(0) + e⁻ → Na_Zn–v_O(-1)", "centre": "neutral", "energy_released_eV": {"HSE06": 0.56, "DD-r²SCAN": 0.82, "HISS": 0.82, "r²SCAN": 0.26}, "barrier_on_the_curves_eV": {"HSE06": 0.07, "DD-r²SCAN": 0.02, "HISS": 0.04}, "Marcus's_barrier_eV": {"HSE06": 0.06, "DD-r²SCAN": 0.02, "HISS": 0.03, "r²SCAN": 0.11}, "absorbed_light_that_frees_the_carrier_eV": {"HSE06": 1.64, "DD-r²SCAN": 2.01, "HISS": 2.11, "r²SCAN": 1.1}, "doubts_on_the_cross_section": "A value over 1.7e-13 cm² passes what s-wave scattering allows at 300 K, so it only shows that the capture is very fast.", "direct_multiphonon_cross_section_at_300_K_cm²": {"HSE06": 2.4e-14, "DD-r²SCAN": 2e-13, "HISS": 1e-13, "r²SCAN": 9.8e-16}, "its_range_among_the_hybrids_in_decades": 0.9, "in_HSE06": {"coupling_eV_per_u½Å": 0.12, "coupling_taken_at": "Na_Zn–v_O(-1)", "Sommerfeld_factor_at_300_K": 1.0, "coefficient_at_300_K_cm³_per_s": 5.6e-07, "cross_section_cm²": {"150 K": 8.9e-15, "450 K": 3.3e-14}, "its_activation_energy_near_300_K_eV": 0.03}}, "hole_capture": {"reaction": "Na_Zn–v_O(-1) + h⁺ → Na_Zn–v_O(0)", "centre": "attractive", "energy_released_eV": {"HSE06": 1.99, "DD-r²SCAN": 2.53, "HISS": 2.65, "r²SCAN": 1.0}, "barrier_rests_on_an_extended_curve_in": "DD-r²SCAN and r²SCAN", "barrier_on_the_curves_eV": {"r²SCAN": 0.01}, "Marcus's_barrier_eV": {"HSE06": 0.2, "DD-r²SCAN": 0.42, "HISS": 0.41, "r²SCAN": 0.0}, "emitted_light_eV": {"HSE06": 0.9, "DD-r²SCAN": 1.34, "HISS": 1.36, "r²SCAN": 0.16}, "its_width_at_0_K_eV": {"HSE06": 0.39, "DD-r²SCAN": 0.41, "HISS": 0.43}, "doubts_on_the_cross_section": "An attractive centre often captures much faster through its hydrogen-like states.", "direct_multiphonon_cross_section_at_300_K_cm²": {"HSE06": 1.1e-17, "DD-r²SCAN": 1.9e-20, "HISS": 5.2e-20}, "its_range_among_the_hybrids_in_decades": 2.8, "in_HSE06": {"coupling_eV_per_u½Å": 0.016, "coupling_taken_at": "Na_Zn–v_O(-1)", "Sommerfeld_factor_at_300_K": 15.0, "coefficient_at_300_K_cm³_per_s": 9.7e-11, "cross_section_cm²": {"150 K": 2.3e-18, "450 K": 3.7e-17}, "its_activation_energy_near_300_K_eV": 0.07}}, "agreement_between_methods": {"the_level_lies": {"in the gap's upper half": "HSE06, DD-r²SCAN, HISS and r²SCAN"}, "the_lower_barrier_on_the_curves_is": {"the electron's": "HSE06, DD-r²SCAN and HISS", "the hole's": "r²SCAN"}, "the_electron's_capture_is": {"not inverted": "HSE06, DD-r²SCAN, HISS and r²SCAN"}, "the_hole's_capture_is": {"inverted": "HSE06, DD-r²SCAN, HISS and r²SCAN"}, "range_of_λ_among_the_hybrids_as_percent_of_its_mean": 15}, "atoms_in_HSE06": {"orbital_that_takes_the_carrier": "By Löwdin's projections at x = 0.5 and one k-point, which can make like atoms differ, it has 17% on Zn2 (mostly s), 17% on Zn1 (mostly s), 15% on Zn3 (mostly s) and 9% on Na1 (mostly s), and 6% on the half of the atoms that is furthest from the defect.", "bonds_and_near_distances_that_change_most_Å_from_0_to_-1": ["Zn3–Zn1 3.369 → 2.763", "Zn2–Zn3 3.370 → 2.765", "Zn2–Zn1 3.345 → 2.778", "Zn3–O4 1.931 → 2.025", "Zn1–O7 1.937 → 2.022", "Zn2–O8 1.938 → 2.023", "Zn2–O6 1.943 → 2.023", "O5–Zn1 1.943 → 2.023", "O9–Zn3 1.926 → 2.004"], "shortest_distances_between_a_vacancy's_neighbours_Å": ["Zn–Zn 3.35 → 2.78 (3.24 in the perfect crystal)", "Zn–Zn 3.37 → 2.76 (3.21 in the perfect crystal)", "Zn–Zn 3.37 → 2.77 (3.21 in the perfect crystal)", "Zn–Na 3.27 → 3.05 (3.21 in the perfect crystal)", "Zn–Na 3.27 → 3.08 (3.24 in the perfect crystal)", "Zn–Na 3.28 → 3.08 (3.24 in the perfect crystal)"], "columns": "atom | place at x = 0, in Å from the defect's middle | move to x = 1, in Å | moments at x = 0 and 1, in μB | Bader charges likewise", "nearest_atoms": ["Na1 | -0.78 0.45 0.29 | -0.05 0.02 0.03 | 0.07 0.00 | 0.84 0.84", "Zn1 | 2.48 0.50 0.34 | -0.24 -0.19 -0.12 | 0.19 0.00 | 1.05 0.89", "Zn2 | 0.82 -2.40 0.34 | 0.04 0.30 -0.12 | 0.19 0.00 | 1.05 0.89", "Zn3 | 0.81 -0.47 -2.42 | 0.05 -0.03 0.39 | 0.16 0.00 | 1.09 0.89", "O1 | -0.82 2.51 -0.35 | -0.01 0.02 0.00 | 0.01 0.00 | -1.33 -1.34", "O2 | -2.59 -0.55 -0.35 | -0.03 0.00 0.00 | 0.01 0.00 | -1.33 -1.34", "O3 | -0.82 0.48 2.48 | -0.01 0.00 0.03 | 0.01 0.00 | -1.33 -1.34", "O4 | -0.82 0.47 -2.86 | 0.06 -0.04 0.05 | 0.02 0.00 | -1.30 -1.31", "O5 | 2.39 0.47 2.28 | -0.01 -0.01 -0.05 | 0.03 0.00 | -1.30 -1.31", "O6 | 0.79 -2.31 2.29 | 0.01 0.01 -0.05 | 0.03 0.00 | -1.30 -1.31", "O7 | 2.38 2.32 -0.29 | -0.01 -0.06 0.02 | 0.02 0.00 | -1.30 -1.31", "O8 | -0.82 -3.23 -0.30 | 0.05 0.04 0.01 | 0.02 0.00 | -1.30 -1.31", "O9 | 0.79 -2.33 -2.90 | 0.01 0.03 0.01 | 0.03 0.00 | -1.30 -1.31"]}, "curves_in_HSE06": {"columns": "x | Q in u½Å | the cell's energy in eV above its own minimum, of Na_Zn–v_O(0) | of Na_Zn–v_O(-1). Brackets mark a point that the curve leaves out, as one charge's electrons are changing their state there or before it, and a dash one that wasn't obtained.", "points": ["-2.58 | -13.74 | 2.594 | –", "-1.82 | -9.65 | 1.055 | (2.345)", "-1.05 | -5.56 | 0.460 | (1.696)", "-0.43 | -2.28 | 0.109 | (1.252)", "0.00 | 0.00 | 0.000 | 0.819", "0.25 | 1.33 | 0.046 | 0.537", "0.50 | 2.66 | 0.197 | 0.274", "0.75 | 3.99 | 0.468 | 0.078", "1.00 | 5.31 | 0.877 | 0.000", "1.35 | 7.15 | 1.705 | 0.202", "1.58 | 8.39 | (2.447) | 0.645", "1.81 | 9.62 | – | 1.457", "2.02 | 10.74 | – | 2.675"]}, "host_crystal": {"primitive_cell_Å": ["3.2354 0.0000 0.0000", "-1.6177 2.8020 0.0000", "0.0000 0.0000 5.2115"], "supercell_matrix": [[2, 4, -1], [1, -3, -1], [-4, -3, -1]], "nearest_image_Å": 12.4, "means_over_directions_in_r²SCAN": {"optical_permittivity": 4.36, "static_permittivity": 9.08, "mean_longitudinal_optical_phonon_meV": 70}, "masses_of_one_band_and_valley_in_HSE06": {"electron": {"density_of_states": 0.25, "harmonic_mean": 0.25}, "hole": {"density_of_states": 1.7, "harmonic_mean": 0.7}}}, "notes_on_the_results": {"notes_with_values_in_HSE06_unless_they_name_another_method": ["Na_Zn–v_O(0) is never the lowest charge (a negative U), by at least 0.19 eV: +1 and -1 are equal at 2.18 eV from the valence band's edge."]}, "run_times": ["HSE06 relaxation and search for lower electronic states in our DFT code, 3 runs (139 atoms): 18 to 32 s each on one H100.", "HSE06 in our DFT code: both charges' relaxations, the points of both curves, and the searches for lower electronic states (139 atoms): 136 s on one H100.", "HSE06 relaxation of the perfect supercell, and band edges in the primitive cell, in our DFT code (140 atoms): 13 s on one H200.", "HSE06 electron–phonon couplings with the band edges in our DFT code (139 atoms): 92 s on one H100.", "DD-r²SCAN in our DFT code: both charges' relaxations, the points of both curves, and the searches for lower electronic states (139 atoms): 173 s on one H100.", "DD-r²SCAN relaxation of the perfect supercell, and band edges in the primitive cell, in our DFT code (140 atoms): 17 s on one H200.", "HISS in our DFT code: both charges' relaxations, the points of both curves, and the searches for lower electronic states (139 atoms): 241 s on one H100.", "HISS relaxation of the perfect supercell, and band edges in the primitive cell, in our DFT code (140 atoms): 26 s on one H200.", "r²SCAN in our DFT code: both charges' relaxations, the points of both curves, and the searches for lower electronic states (139 atoms): 589 s on 32 vCPUs (AMD EPYC 9755).", "r²SCAN relaxation of the perfect supercell, and band edges in the primitive cell, in our DFT code (140 atoms): 12 s on 32 vCPUs (AMD EPYC)."]}